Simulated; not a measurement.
{"series": "Responses to fields and strains: AlN with n Mg on cation sites and n Zr on cation sites, in a cell of 48 formula units, with the dopants in quasi-random arrangement 4, stress-free", "what_changes": "the number n", "about": "These values are gathered from the members' own records, and the series may have further members that aren't given here. A pair of members is compared in the methods that have both. The methods disagree on it if two put it in opposite orders, each by more than any stated margin, and it's otherwise too close to tell if one is within that margin. Signs are counted likewise. A percentage is null where the mean size is within the margin. Agreement between methods doesn't show that they're right.", "quantities": [{"quantity": "the wurtzite phase's static permittivity along c", "methods_and_checks": ["DFT, for one domain at 0 K, from structures that the learned potential PET-MAD proposed. Each functional has its own relaxations. Against measurements, the static permittivity of stress-free cells in r²SCAN+rVV10 had errors of −35 to +15% (9 values) in AlN and its alloys."], "members": [{"member": "n = 0 (Al48N48)", "r²SCAN+rVV10": 9.15, "r²SCAN": 9.17, "PBEsol": 9.79, "LDA": 9.53, "HSE06": 9.15}, {"member": "n = 6 (Al36Mg6Zr6N48)", "r²SCAN+rVV10": 11.38, "r²SCAN": 11.37, "PBEsol": 12.13, "LDA": 11.92, "HSE06": 11.34}, {"member": "n = 12 (Al24Mg12Zr12N48)", "r²SCAN+rVV10": 14.31, "r²SCAN": 14.25, "PBEsol": 15.55, "LDA": 15.37, "HSE06": 14.25}], "agreement": {"margin": 0.05, "all methods": {"on_each_member's_sign": {"agree": 3, "disagree": 0}, "on_each_pair's_order": {"agree": 3, "disagree": 0}}, "r²SCAN against r²SCAN+rVV10": {"on_each_member's_sign": {"agree": 3, "disagree": 0}, "on_each_pair's_order": {"agree": 3, "disagree": 0}, "mean_difference": -0.0167, "mean_absolute_difference_as_percent_of_the_mean_size": 0.3, "mean_absolute_difference_in_changes_between_members_as_percent_of_their_mean_size": 1.6}, "PBEsol against r²SCAN+rVV10": {"on_each_member's_sign": {"agree": 3, "disagree": 0}, "on_each_pair's_order": {"agree": 3, "disagree": 0}, "mean_difference": 0.877, "mean_absolute_difference_as_percent_of_the_mean_size": 7.5, "mean_absolute_difference_in_changes_between_members_as_percent_of_their_mean_size": 11.6}, "LDA against r²SCAN+rVV10": {"on_each_member's_sign": {"agree": 3, "disagree": 0}, "on_each_pair's_order": {"agree": 3, "disagree": 0}, "mean_difference": 0.66, "mean_absolute_difference_as_percent_of_the_mean_size": 5.7, "mean_absolute_difference_in_changes_between_members_as_percent_of_their_mean_size": 13.2}, "HSE06 against r²SCAN+rVV10": {"on_each_member's_sign": {"agree": 3, "disagree": 0}, "on_each_pair's_order": {"agree": 3, "disagree": 0}, "mean_difference": -0.0333, "mean_absolute_difference_as_percent_of_the_mean_size": 0.3, "mean_absolute_difference_in_changes_between_members_as_percent_of_their_mean_size": 1.2}}}, {"quantity": "the wurtzite phase's e33, in C/m²", "methods_and_checks": ["DFT, for one domain at 0 K, from structures that the learned potential PET-MAD proposed. Each functional has its own relaxations. Against measurements, the constants e of stress-free cells in r²SCAN+rVV10 had errors of −13 to +24% (14 values) in AlN and its alloys."], "members": [{"member": "n = 0 (Al48N48)", "r²SCAN+rVV10": 1.51, "r²SCAN": 1.46, "PBEsol": 1.59, "LDA": 1.64, "HSE06": 1.53}, {"member": "n = 6 (Al36Mg6Zr6N48)", "r²SCAN+rVV10": 2.1, "r²SCAN": 2.03, "PBEsol": 2.19, "LDA": 2.31, "HSE06": 2.13}, {"member": "n = 12 (Al24Mg12Zr12N48)", "r²SCAN+rVV10": 2.79, "r²SCAN": 2.69, "PBEsol": 3.0, "LDA": 3.16, "HSE06": 2.82}], "agreement": {"margin": 0.015, "all methods": {"on_each_member's_sign": {"agree": 3, "disagree": 0}, "on_each_pair's_order": {"agree": 3, "disagree": 0}}, "r²SCAN against r²SCAN+rVV10": {"on_each_member's_sign": {"agree": 3, "disagree": 0}, "on_each_pair's_order": {"agree": 3, "disagree": 0}, "mean_difference": -0.0733, "mean_absolute_difference_as_percent_of_the_mean_size": 3.4, "mean_absolute_difference_in_changes_between_members_as_percent_of_their_mean_size": 3.9}, "PBEsol against r²SCAN+rVV10": {"on_each_member's_sign": {"agree": 3, "disagree": 0}, "on_each_pair's_order": {"agree": 3, "disagree": 0}, "mean_difference": 0.127, "mean_absolute_difference_as_percent_of_the_mean_size": 5.9, "mean_absolute_difference_in_changes_between_members_as_percent_of_their_mean_size": 10.2}, "LDA against r²SCAN+rVV10": {"on_each_member's_sign": {"agree": 3, "disagree": 0}, "on_each_pair's_order": {"agree": 3, "disagree": 0}, "mean_difference": 0.237, "mean_absolute_difference_as_percent_of_the_mean_size": 11.1, "mean_absolute_difference_in_changes_between_members_as_percent_of_their_mean_size": 18.8}, "HSE06 against r²SCAN+rVV10": {"on_each_member's_sign": {"agree": 3, "disagree": 0}, "on_each_pair's_order": {"agree": 3, "disagree": 0}, "mean_difference": 0.0267, "mean_absolute_difference_as_percent_of_the_mean_size": 1.2, "mean_absolute_difference_in_changes_between_members_as_percent_of_their_mean_size": 0.8}}}, {"quantity": "the wurtzite phase's d33 with its plane clamped, in pm/V", "methods_and_checks": ["DFT, for one domain at 0 K, from structures that the learned potential PET-MAD proposed. Each functional has its own relaxations. Against measurements, the constants d of stress-free cells in r²SCAN+rVV10 had errors of −22 to +28% (9 values) in AlN and its alloys."], "members": [{"member": "n = 0 (Al48N48)", "r²SCAN+rVV10": 3.92, "r²SCAN": 3.81, "PBEsol": 4.48, "LDA": 4.43, "HSE06": 4.02}, {"member": "n = 6 (Al36Mg6Zr6N48)", "r²SCAN+rVV10": 7.96, "r²SCAN": 7.63, "PBEsol": 9.14, "LDA": 9.33, "HSE06": 8.17}, {"member": "n = 12 (Al24Mg12Zr12N48)", "r²SCAN+rVV10": 15.88, "r²SCAN": 14.99, "PBEsol": 19.82, "LDA": 20.67, "HSE06": 16.34}], "agreement": {"margin": 0.05, "all methods": {"on_each_member's_sign": {"agree": 3, "disagree": 0}, "on_each_pair's_order": {"agree": 3, "disagree": 0}}, "r²SCAN against r²SCAN+rVV10": {"on_each_member's_sign": {"agree": 3, "disagree": 0}, "on_each_pair's_order": {"agree": 3, "disagree": 0}, "mean_difference": -0.443, "mean_absolute_difference_as_percent_of_the_mean_size": 4.8, "mean_absolute_difference_in_changes_between_members_as_percent_of_their_mean_size": 6.5}, "PBEsol against r²SCAN+rVV10": {"on_each_member's_sign": {"agree": 3, "disagree": 0}, "on_each_pair's_order": {"agree": 3, "disagree": 0}, "mean_difference": 1.89, "mean_absolute_difference_as_percent_of_the_mean_size": 20.5, "mean_absolute_difference_in_changes_between_members_as_percent_of_their_mean_size": 28.3}, "LDA against r²SCAN+rVV10": {"on_each_member's_sign": {"agree": 3, "disagree": 0}, "on_each_pair's_order": {"agree": 3, "disagree": 0}, "mean_difference": 2.22, "mean_absolute_difference_as_percent_of_the_mean_size": 24.0, "mean_absolute_difference_in_changes_between_members_as_percent_of_their_mean_size": 35.8}, "HSE06 against r²SCAN+rVV10": {"on_each_member's_sign": {"agree": 3, "disagree": 0}, "on_each_pair's_order": {"agree": 3, "disagree": 0}, "mean_difference": 0.257, "mean_absolute_difference_as_percent_of_the_mean_size": 2.8, "mean_absolute_difference_in_changes_between_members_as_percent_of_their_mean_size": 3.0}}}, {"quantity": "the wurtzite phase's thickness coupling kt², in %", "methods_and_checks": ["DFT, for one domain at 0 K, from structures that the learned potential PET-MAD proposed. Each functional has its own relaxations. Against measurements, the coupling of stress-free cells in r²SCAN+rVV10 had errors of −4 to +94% (7 values) in AlN and its alloys."], "members": [{"member": "n = 0 (Al48N48)", "r²SCAN+rVV10": 6.8, "r²SCAN": 6.4, "PBEsol": 7.6, "LDA": 7.9, "HSE06": 7.1}, {"member": "n = 6 (Al36Mg6Zr6N48)", "r²SCAN+rVV10": 14.3, "r²SCAN": 13.3, "PBEsol": 15.7, "LDA": 17.0, "HSE06": 14.8}, {"member": "n = 12 (Al24Mg12Zr12N48)", "r²SCAN+rVV10": 25.9, "r²SCAN": 24.2, "PBEsol": 30.1, "LDA": 32.5, "HSE06": 26.8}], "agreement": {"margin": 0.15, "all methods": {"on_each_member's_sign": {"agree": 3, "disagree": 0}, "on_each_pair's_order": {"agree": 3, "disagree": 0}}, "r²SCAN against r²SCAN+rVV10": {"on_each_member's_sign": {"agree": 3, "disagree": 0}, "on_each_pair's_order": {"agree": 3, "disagree": 0}, "mean_difference": -1.03, "mean_absolute_difference_as_percent_of_the_mean_size": 6.6, "mean_absolute_difference_in_changes_between_members_as_percent_of_their_mean_size": 6.8}, "PBEsol against r²SCAN+rVV10": {"on_each_member's_sign": {"agree": 3, "disagree": 0}, "on_each_pair's_order": {"agree": 3, "disagree": 0}, "mean_difference": 2.13, "mean_absolute_difference_as_percent_of_the_mean_size": 13.6, "mean_absolute_difference_in_changes_between_members_as_percent_of_their_mean_size": 17.8}, "LDA against r²SCAN+rVV10": {"on_each_member's_sign": {"agree": 3, "disagree": 0}, "on_each_pair's_order": {"agree": 3, "disagree": 0}, "mean_difference": 3.47, "mean_absolute_difference_as_percent_of_the_mean_size": 22.1, "mean_absolute_difference_in_changes_between_members_as_percent_of_their_mean_size": 28.8}, "HSE06 against r²SCAN+rVV10": {"on_each_member's_sign": {"agree": 3, "disagree": 0}, "on_each_pair's_order": {"agree": 3, "disagree": 0}, "mean_difference": 0.567, "mean_absolute_difference_as_percent_of_the_mean_size": 3.6, "mean_absolute_difference_in_changes_between_members_as_percent_of_their_mean_size": 3.1}}}, {"quantity": "the wurtzite phase's C33, in GPa", "methods_and_checks": ["DFT, for one domain at 0 K, from structures that the learned potential PET-MAD proposed. Each functional has its own relaxations. Against measurements, the stiffness of stress-free cells in r²SCAN+rVV10 had errors of −16 to +14% (19 values) in AlN and its alloys."], "members": [{"member": "n = 0 (Al48N48)", "r²SCAN+rVV10": 384.0, "r²SCAN": 384.0, "PBEsol": 354.0, "LDA": 371.0, "HSE06": 381.0}, {"member": "n = 6 (Al36Mg6Zr6N48)", "r²SCAN+rVV10": 264.0, "r²SCAN": 266.0, "PBEsol": 240.0, "LDA": 248.0, "HSE06": 261.0}, {"member": "n = 12 (Al24Mg12Zr12N48)", "r²SCAN+rVV10": 176.0, "r²SCAN": 179.0, "PBEsol": 151.0, "LDA": 153.0, "HSE06": 173.0}], "agreement": {"margin": 1.5, "all methods": {"on_each_member's_sign": {"agree": 3, "disagree": 0}, "on_each_pair's_order": {"agree": 3, "disagree": 0}}, "r²SCAN against r²SCAN+rVV10": {"on_each_member's_sign": {"agree": 3, "disagree": 0}, "on_each_pair's_order": {"agree": 3, "disagree": 0}, "mean_difference": 1.67, "mean_absolute_difference_as_percent_of_the_mean_size": 0.6, "mean_absolute_difference_in_changes_between_members_as_percent_of_their_mean_size": 1.4}, "PBEsol against r²SCAN+rVV10": {"on_each_member's_sign": {"agree": 3, "disagree": 0}, "on_each_pair's_order": {"agree": 3, "disagree": 0}, "mean_difference": -26.3, "mean_absolute_difference_as_percent_of_the_mean_size": 9.6, "mean_absolute_difference_in_changes_between_members_as_percent_of_their_mean_size": 2.9}, "LDA against r²SCAN+rVV10": {"on_each_member's_sign": {"agree": 3, "disagree": 0}, "on_each_pair's_order": {"agree": 3, "disagree": 0}, "mean_difference": -17.3, "mean_absolute_difference_as_percent_of_the_mean_size": 6.3, "mean_absolute_difference_in_changes_between_members_as_percent_of_their_mean_size": 4.8}, "HSE06 against r²SCAN+rVV10": {"on_each_member's_sign": {"agree": 3, "disagree": 0}, "on_each_pair's_order": {"agree": 3, "disagree": 0}, "mean_difference": -3.0, "mean_absolute_difference_as_percent_of_the_mean_size": 1.1, "mean_absolute_difference_in_changes_between_members_as_percent_of_their_mean_size": 0.0}}}]}